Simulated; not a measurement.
{"formula": "Na2CrH5", "space_group": "Pnma", "property": "magnetic ordering temperature, exchange couplings and magnons", "method": {"name": "r²SCAN linear response, with a classical Monte Carlo", "program": "The DFT code and UppASD 6.0.2"}, "notes": ["The spins are turned slightly, with all the electrons free to relax, and the energy is mapped on E = −Σ J e·e over pairs of unit vectors, so a positive J favours parallel spins.", "The magnons are from linear spin-wave theory without anisotropy.", "The Curie–Weiss temperature is much rougher than an ordering temperature, and can have the wrong sign where couplings compete.", "A coupling's neighbours are the number of such pairs that an atom of its first site has, on average.", "With the same couplings, quantum spins S would have mean-field and Curie–Weiss temperatures (S + 1)/S times as large as these classical ones.", "The remaining notes are on the crystal's structure and ground state.", "r²SCAN can choose the wrong magnetic order, or give one to a crystal that really has none."], "caution": "The crystal's structure or ground state is in some doubt; see the notes after the results.", "structure": {"cell": {"a": 6.665, "b": 5.01, "c": 10.171}, "sites": [["Na", "4c", 0.01, 0.25, 0.2251], ["Na", "4c", 0.3516, 0.25, 0.9182], ["Cr", "4c", 0.3367, 0.25, 0.5559], ["H", "4a", 0, 0, 0], ["H", "4c", 0.2185, 0.25, 0.4028], ["H", "4c", 0.455, 0.25, 0.7029], ["H", "8d", 0.1795, 0.0108, 0.6096]], "relaxed_in": "r²SCAN", "starting_structure": "a calculated one from the Alexandria database"}, "values": {"neel_temperature_K": 53, "mean_field_temperature_K": 213, "curie_weiss_temperature_K": -213, "model_keeps_the_order": true, "magnon_bandwidth_meV": 37, "fastest_magnon_speed_km_per_s": 13, "slowest_magnon_speed_km_per_s": 3.6, "mean_spins_with_what_they_induce_μB": {"Cr": 2.98}, "chief_couplings": [{"pair": "Cr–Cr", "distance_Å": 3.51, "neighbours": 2, "spins": "opposed", "J_meV": -27.5}, {"pair": "Cr–Cr", "distance_Å": 5.01, "neighbours": 2, "spins": "parallel", "J_meV": -1.2}, {"pair": "Cr–Cr", "distance_Å": 5.17, "neighbours": 2, "spins": "parallel", "J_meV": 1.1}]}, "ground_state": {"method": "r²SCAN", "program": "dft", "energy_above_hull_meV_per_atom": 6, "magnetic_order": "antiferromagnetic"}, "notes_on_the_results": {"notes": ["In this calculation it is an insulator.", "All of one atom's couplings add up to: Cr +55.1 meV. In such a sum each counts as positive where it favours this order. The model fades them out between 7 and 14 Å, and each sum is of the faded ones, though the chief couplings are given whole. In the model, parallel spins lie 55 meV per spin above this order, with the structure held.", "In the model this order is stable against every small turn, so no spiral, canting or other order lies lower.", "The response is on a k-mesh of 64 points, with a smearing of 0.05 eV.", "For Cr, Mn, Fe and Ni, r²SCAN's couplings are usually too strong (judging by Alaei et al., arXiv:2504.15764). Classical spins order too low, which partly hides that in the temperature.", "The remaining notes are on the crystal's structure and ground state.", "Without a U, the gap in r²SCAN of a compound with moments on an open d shell can be several times too narrow."]}, "run_times": {"this_property": ["r²SCAN single point (32 atoms, 48 k-points, spin-polarised, light settings): 10 s on 16 vCPUs (Intel Xeon).", "r²SCAN single point with exchange couplings (32 atoms, 64 k-points, spin-polarised): 3.0 min on 16 vCPUs (Intel Xeon).", "UppASD, classical Heisenberg Monte Carlo temperature scan with the model's ground state and spin waves (4 spins and 268 couplings per cell, supercells of some thousands of spins): 1.7 min on 2 vCPUs (AMD EPYC).", "Together these used 55 vCPU-minutes."]}}